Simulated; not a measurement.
{"material": "CrP₂ on 6H-SiC(0001)", "family": "contacts to silicon carbide", "design": {"semiconductor": "6H-SiC", "face": "(0001)", "contact": "CrP2"}, "name": "CrP₂ on 6H-SiC(0001)", "semiconductor": "6H-SiC", "semiconductor_face": "(0001)", "contact": "CrP2", "contact_structure": "relaxed from COD 2107004", "contact_space_group": "C2/m", "spin": "none, so any magnetic order is left out", "terminating_element": null, "segregated_element": null, "method": "Periodic cells of alternating semiconductor and contact, each with two interfaces and its own orientation of the contact, which takes the strain. The learned potential PET-MAD chose each cell's endings and arrangement. Our DFT code then relaxed all but the semiconductor's middle in r²SCAN (PAW, 480 eV). A barrier joins r²SCAN's Fermi level to the bulk's HSE06 band edges through the electrostatic potential in that middle, with spin–orbit coupling in the valence edge. It is the named face's, and the interface energy is the mean of that face's and the opposite one's. The interface energy is against the bulk semiconductor and the strained contact, whose strain energy is the learned potential's, at the chemical potentials given, which are in the middle of any range that is left free, and against the pure element for any added atoms. That with no reservoir has each cell at the potentials that favour it least, of those that the two crystals allow. A relaxation has settled once its forces are under 0.12 eV/Å and the next step promises under 0.03 eV, or once they are under 0.35 eV/Å and two steps have gained under 0.03 eV.", "check_against_measurements": {"summary": "This method failed its comparison with measurements on such contacts. Against 8 published barriers of cleanly laid or reacted contacts on bare 6H-SiC, it was 0.39 eV off (root mean square), and 0.18 eV too high on average. Seven more, on oxygen-covered 3C-SiC, were 0.71 eV too low. Over all 15, the difference between two contacts was 0.51 eV off, which is worse than the 0.41 eV of predicting none, and had the right sign in only 12 of 23 pairs that differ by 0.2 eV or more. Most compounds, and interface energies, are unchecked. The calculated gaps are 0.11 to 0.14 eV under the measured ones in Hara's thesis (Kyoto University). So these values are this method's, and aren't known to be a real contact's.", "properties": {}}, "notes": ["on this polar face the barrier is rough, as the potential's slope in the semiconductor's middle is followed in a straight line to the face", "every interface is clean and at 0 K; the search lets the outer 3 to 4 Å of each crystal mix, which for a reactive metal can take up most or all of the contact, as that may be only 11 Å thick", "the search is short and can miss the lowest arrangement, and the barriers have no image lowering or band bending", "the k-mesh is shifted to leave out the zone's centre, so states at a band's very edge aren't sampled; a negative barrier means that the Fermi level lies in the band, and its size is rough", "VASP supplied the band edges' small steps from the k-mesh to the true extrema, and the spin–orbit shift", "the search could add or remove outer atoms, so the element that meets the contact needn't be the one that usually ends this face"], "electron_barrier_eV": 0.3, "hole_barrier_eV": 2.61, "hse06_band_gap_eV": 2.91, "interface_energy_J_per_m2": 1.86, "interface_energy_with_no_reservoir_J_per_m2": 2.38, "values_are": "means over the cells", "cells_without_a_result": 0, "barrier_standard_error_eV": 0.19, "barrier_standard_error_is": "from these cells' scatter", "chemical_potentials_against_the_elements_eV": {"Si": -0.36, "C": -0.36, "Cr": -0.66, "P": -0.33}, "cells": [{"contact_face": "(001)", "contact_strains_percent": [0.1, -6.2], "area_angstrom2": 57.4, "formula": "C56Cr30P57Si63", "electron_barrier_eV": 0.11, "hole_barrier_eV": 2.8, "interface_energy_J_per_m2": 1.72, "rough_electron_barrier_at_the_opposite_face_eV": 1.26, "k_mesh": [4, 4, 1], "largest_force_eV_per_angstrom": 0.094, "relaxation_settled": true, "thickest_mixed_layer_angstrom": 0.0, "contact_atoms": 87, "contact_atoms_over_3.6_angstrom_from_the_semiconductors": 66, "structure_from_the_learned_potential": {"lattice_angstrom": [[-1.538, 7.993, 0.0], [-6.153, -5.329, 0.0], [-2.587, -3.298, 40.664]], "species": ["Cr", "Cr", "Cr", "Cr", "Cr", "P", "P", "P", "P", "P", "P", "P", "P", "P", "P", "Cr", "Cr", "Cr", "Cr", "Cr", "Si", "Si", "Si", "Si", "Si", "Si", "Si", "C", "C", "C", "C", "C", "C", "C", "Si", "Si", "Si", "Si", "Si", "Si", "Si", "C", "C", "C", "C", "C", "C", "C", "Si", "Si", "Si", "Si", "Si", "Si", "Si", "C", "C", "C", "C", "C", "C", "C", "Si", "Si", "Si", "Si", "Si", "Si", "Si", "C", "C", "C", "C", "C", "C", "C", "Si", "Si", "Si", "Si", "Si", "Si", "Si", "C", "C", "C", "C", "C", "C", "C", "Si", "Si", "Si", "Si", "Si", "Si", "Si", "C", "C", "C", "C", "C", "C", "C", "Si", "Si", "Si", "Si", "Si", "Si", "Si", "C", "C", "C", "C", "C", "C", "C", "Si", "Si", "Si", "Si", "Si", "Si", "Si", "C", "C", "C", "C", "C", "C", "C", "Si", "Si", "Si", "Si", "Si", "Si", "Si", "P", "P", "P", "P", "P", "P", "P", "Cr", "Cr", "Cr", "Cr", "Cr", "P", "P", "P", "P", "P", "P", "P", "P", "P", "P", "Cr", "Cr", "Cr", "Cr", "Cr", "P", "P", "P", "P", "P", "P", "P", "P", "P", "P", "Cr", "Cr", "Cr", "Cr", "Cr", "P", "P", "P", "P", "P", "P", "P", "P", "P", "P", "Cr", "Cr", "Cr", "Cr", "Cr", "P", "P", "P", "P", "P", "P", "P", "P", "P", "P"], "cartesian_positions_angstrom": [[-1.779, 6.515, -13.969], [-2.433, 2.254, -13.963], [-3.015, -2.005, -13.95], [-5.802, -2.548, -13.946], [-5.185, 1.722, -13.95], [-6.876, 3.209, -13.256], [-1.357, 4.222, -13.258], [-4.133, 3.734, -13.249], [-4.744, -0.583, -13.248], [-1.958, -0.004, -13.24], [-3.701, 1.455, -12.156], [-3.036, 5.742, -12.102], [-6.444, 0.933, -12.101], [-4.31, -2.777, -11.982], [-0.971, 1.997, -11.937], [-0.444, -0.256, -11.488], [-6.038, -1.396, -11.444], [-2.684, 3.437, -11.442], [-3.219, -0.814, -11.393], [-5.426, 3.0, -11.374], [-5.807, -3.801, -9.946], [-4.238, 4.585, -9.837], [-3.466, 1.679, -9.815], [-1.483, 4.621, -9.678], [-6.315, 1.608, -9.652], [-4.798, -0.476, -9.651], [-1.537, -1.125, -9.642], [-6.114, -3.58, -7.998], [-4.566, 4.458, -7.921], [-3.104, 1.763, -7.917], [-4.637, -0.86, -7.831], [-1.516, 4.433, -7.818], [-1.549, -0.89, -7.8], [-6.196, 1.786, -7.793], [-1.525, 2.634, -7.326], [-4.598, -2.665, -7.309], [-4.625, 2.682, -7.258], [-3.09, 0.006, -7.219], [-0.015, 0.018, -7.214], [-3.065, 5.318, -7.189], [-6.162, 0.007, -7.158], [-4.615, -2.669, -5.388], [-6.158, 0.0, -5.302], [-3.082, 0.002, -5.338], [-4.614, 2.669, -5.359], [-0.007, 0.011, -5.334], [-1.533, 2.647, -5.396], [-3.076, 5.324, -5.321], [-6.152, -3.547, -4.724], [-1.54, 4.425, -4.713], [-4.615, -0.895, -4.714], [-6.153, 1.784, -4.71], [-1.541, -0.886, -4.708], [-3.074, 1.779, -4.725], [-4.621, 4.44, -4.718], [-6.153, -3.553, -2.831], [-1.538, 4.441, -2.831], [-4.615, -0.888, -2.831], [-6.153, 1.776, -2.831], [-1.538, -0.888, -2.831], [-3.077, 1.776, -2.831], [-4.615, 4.441, -2.831], [-1.538, 0.888, -2.204], [-3.077, 3.553, -2.204], [-6.153, -1.776, -2.204], [-1.538, 6.217, -2.204], [-3.077, -1.776, -2.204], [-4.615, 0.888, -2.204], [-6.153, 3.553, -2.204], [-1.538, 0.888, -0.317], [-3.077, 3.553, -0.317], [-6.153, -1.776, -0.317], [-1.538, 6.217, -0.317], [-3.077, -1.776, -0.317], [-4.615, 0.888, -0.317], [-6.153, 3.553, -0.317], [-4.615, -2.664, 0.314], [-6.153, 0.0, 0.314], [-3.077, 0.0, 0.314], [-4.615, 2.664, 0.314], [0.0, 0.0, 0.314], [-1.538, 2.664, 0.314], [-3.077, 5.329, 0.314], [-4.615, -2.664, 2.206], [-6.153, 0.0, 2.206], [-3.077, 0.0, 2.206], [-4.615, 2.664, 2.206], [0.0, 0.0, 2.206], [-1.538, 2.664, 2.206], [-3.077, 5.329, 2.206], [-1.538, 0.888, 2.831], [-3.077, 3.553, 2.831], [-6.153, -1.776, 2.831], [-1.538, 6.217, 2.831], [-3.077, -1.776, 2.831], [-4.615, 0.888, 2.831], [-6.153, 3.553, 2.831], [-1.541, 0.887, 4.728], [-3.077, 3.556, 4.718], [-6.158, -1.78, 4.727], [-1.533, 6.219, 4.728], [-3.075, -1.775, 4.728], [-4.615, 0.89, 4.729], [-6.154, 3.556, 4.729], [-6.159, -3.558, 5.348], [-1.543, 4.441, 5.338], [-4.62, -0.891, 5.335], [-6.151, 1.783, 5.348], [-1.532, -0.891, 5.345], [-3.076, 1.786, 5.339], [-4.611, 4.44, 5.339], [-4.624, -0.896, 7.233], [-1.55, 4.447, 7.239], [-4.607, 4.436, 7.241], [-3.07, 1.798, 7.241], [-1.53, -0.89, 7.254], [-6.16, -3.563, 7.26], [-6.148, 1.786, 7.261], [-3.079, 0.016, 7.805], [-6.172, 0.003, 7.836], [-4.608, -2.689, 7.835], [-1.529, 2.684, 7.873], [-3.084, 5.327, 7.873], [-4.606, 2.673, 7.878], [-7.686, 2.658, 7.896], [-3.103, 0.029, 9.676], [-6.186, -0.006, 9.736], [-4.6, -2.719, 9.733], [-1.516, 2.71, 9.811], [-3.099, 5.332, 9.814], [-4.591, 2.679, 9.825], [-7.678, 2.646, 9.869], [-4.64, -0.93, 10.197], [-1.605, -0.868, 10.336], [-3.036, 1.782, 10.355], [-6.135, -3.538, 10.412], [-6.087, 1.727, 10.422], [-1.556, 4.501, 10.462], [-4.619, 4.444, 10.462], [-4.596, -0.966, 12.377], [-2.367, -0.673, 12.446], [-5.466, 1.102, 12.592], [-2.653, 1.534, 12.588], [-6.051, -3.63, 12.659], [-4.607, 4.364, 12.855], [-1.727, 4.826, 12.896], [-4.72, -2.457, 14.189], [-3.455, 5.998, 14.24], [-1.365, 2.462, 14.246], [-4.142, 1.987, 14.264], [-6.874, 1.217, 14.345], [-0.883, 0.04, 14.887], [-5.909, 3.286, 14.937], [-6.388, -0.97, 14.938], [-3.646, -0.455, 14.959], [-3.061, 3.853, 15.009], [-3.248, -2.696, 16.106], [-5.387, 1.048, 16.112], [-6.02, -3.214, 16.102], [-2.012, 5.831, 16.156], [-2.619, 1.59, 16.098], [-4.356, 3.027, 16.813], [-4.94, -1.237, 16.802], [-7.131, 2.509, 16.816], [-1.562, 3.568, 16.815], [-2.191, -0.701, 16.795], [-3.704, -0.26, 18.454], [-5.87, 3.47, 18.455], [-6.466, -0.789, 18.454], [-0.951, 0.279, 18.454], [-3.098, 3.997, 18.453], [-4.113, 1.828, 18.833], [-4.722, -2.438, 18.837], [-6.882, 1.298, 18.83], [-1.342, 2.367, 18.835], [-3.495, 6.086, 18.834], [-3.478, -1.468, 20.481], [-5.634, 2.261, 20.482], [-6.246, -2.001, 20.482], [-2.251, 7.057, 20.479], [-2.865, 2.795, 20.483], [-4.579, 4.25, 21.163], [-5.193, -0.013, 21.164], [-5.81, -4.277, 21.163], [-1.81, 4.783, 21.161], [-2.426, 0.52, 21.166], [-4.758, -2.263, 22.362], [-6.915, 1.467, 22.36], [-1.375, 2.53, 22.359], [-3.529, 6.263, 22.361], [-4.145, 1.999, 22.361], [-5.863, 3.454, 23.038], [-6.48, -0.81, 23.036], [-0.94, 0.254, 23.04], [-3.093, 3.986, 23.037], [-3.71, -0.278, 23.04], [-5.234, 0.159, 24.685], [-5.842, -4.107, 24.69], [-1.846, 4.959, 24.682], [-2.457, 0.68, 24.694], [-4.609, 4.423, 24.687], [-5.623, 2.25, 25.07], [-6.25, -2.016, 25.065], [-2.245, 7.047, 25.086], [-2.855, 2.773, 25.063], [-3.481, -1.485, 25.082]]}, "structure_relaxed_in_r2scan": {"lattice_angstrom": [[-1.538, 7.993, 0.0], [-6.153, -5.329, 0.0], [-2.597, -3.403, 40.653]], "species": ["Cr", "Cr", "Cr", "Cr", "Cr", "P", "P", "P", "P", "P", "P", "P", "P", "P", "P", "Cr", "Cr", "Cr", "Cr", "Cr", "Si", "Si", "Si", "Si", "Si", "Si", "Si", "C", "C", "C", "C", "C", "C", "C", "Si", "Si", "Si", "Si", "Si", "Si", "Si", "C", "C", "C", "C", "C", "C", "C", "Si", "Si", "Si", "Si", "Si", "Si", "Si", "C", "C", "C", "C", "C", "C", "C", "Si", "Si", "Si", "Si", "Si", "Si", "Si", "C", "C", "C", "C", "C", "C", "C", "Si", "Si", "Si", "Si", "Si", "Si", "Si", "C", "C", "C", "C", "C", "C", "C", "Si", "Si", "Si", "Si", "Si", "Si", "Si", "C", "C", "C", "C", "C", "C", "C", "Si", "Si", "Si", "Si", "Si", "Si", "Si", "C", "C", "C", "C", "C", "C", "C", "Si", "Si", "Si", "Si", "Si", "Si", "Si", "C", "C", "C", "C", "C", "C", "C", "Si", "Si", "Si", "Si", "Si", "Si", "Si", "P", "P", "P", "P", "P", "P", "P", "Cr", "Cr", "Cr", "Cr", "Cr", "P", "P", "P", "P", "P", "P", "P", "P", "P", "P", "Cr", "Cr", "Cr", "Cr", "Cr", "P", "P", "P", "P", "P", "P", "P", "P", "P", "P", "Cr", "Cr", "Cr", "Cr", "Cr", "P", "P", "P", "P", "P", "P", "P", "P", "P", "P", "Cr", "Cr", "Cr", "Cr", "Cr", "P", "P", "P", "P", "P", "P", "P", "P", "P", "P"], "cartesian_positions_angstrom": [[-1.751, 6.504, -13.935], [-2.387, 2.236, -13.936], [-2.994, -2.021, -13.914], [-5.773, -2.575, -13.928], [-5.155, 1.718, -13.922], [-6.848, 3.18, -13.206], [-1.326, 4.197, -13.238], [-4.096, 3.703, -13.22], [-4.735, -0.63, -13.22], [-1.919, -0.046, -13.161], [-3.666, 1.394, -12.155], [-3.02, 5.696, -12.071], [-6.401, 0.869, -12.089], [-4.266, -2.808, -11.95], [-0.928, 1.918, -11.882], [-0.342, -0.361, -11.389], [-6.013, -1.467, -11.394], [-2.651, 3.328, -11.401], [-3.189, -0.871, -11.348], [-5.376, 2.986, -11.31], [-5.718, -3.794, -9.964], [-4.218, 4.561, -9.842], [-3.44, 1.683, -9.826], [-1.573, 4.664, -9.721], [-6.176, 1.613, -9.626], [-4.814, -0.506, -9.647], [-1.553, -1.166, -9.612], [-6.104, -3.582, -8.009], [-4.561, 4.456, -7.914], [-3.107, 1.76, -7.92], [-4.639, -0.861, -7.82], [-1.52, 4.457, -7.838], [-1.551, -0.893, -7.781], [-6.179, 1.783, -7.771], [-1.516, 2.648, -7.363], [-4.596, -2.668, -7.31], [-4.615, 2.686, -7.252], [-3.092, 0.005, -7.222], [-0.01, 0.02, -7.231], [-3.064, 5.32, -7.184], [-6.163, 0.002, -7.16], [-4.611, -2.67, -5.38], [-6.158, -0.0, -5.296], [-3.081, 0.003, -5.331], [-4.608, 2.67, -5.349], [-0.004, 0.012, -5.336], [-1.528, 2.651, -5.405], [-3.074, 5.323, -5.31], [-6.151, -3.548, -4.734], [-1.538, 4.424, -4.72], [-4.613, -0.895, -4.72], [-6.153, 1.785, -4.718], [-1.538, -0.884, -4.715], [-3.067, 1.779, -4.733], [-4.618, 4.441, -4.721], [-6.153, -3.553, -2.831], [-1.538, 4.441, -2.831], [-4.615, -0.888, -2.831], [-6.153, 1.776, -2.831], [-1.538, -0.888, -2.831], [-3.077, 1.776, -2.831], [-4.615, 4.441, -2.831], [-1.538, 0.888, -2.204], [-3.077, 3.553, -2.204], [-6.153, -1.776, -2.204], [-1.538, 6.217, -2.204], [-3.077, -1.776, -2.204], [-4.615, 0.888, -2.204], [-6.153, 3.553, -2.204], [-1.538, 0.888, -0.317], [-3.077, 3.553, -0.317], [-6.153, -1.776, -0.317], [-1.538, 6.217, -0.317], [-3.077, -1.776, -0.317], [-4.615, 0.888, -0.317], [-6.153, 3.553, -0.317], [-4.615, -2.664, 0.314], [-6.153, 0.0, 0.314], [-3.077, 0.0, 0.314], [-4.615, 2.664, 0.314], [0.0, 0.0, 0.314], [-1.538, 2.664, 0.314], [-3.077, 5.329, 0.314], [-4.615, -2.664, 2.206], [-6.153, 0.0, 2.206], [-3.077, 0.0, 2.206], [-4.615, 2.664, 2.206], [0.0, 0.0, 2.206], [-1.538, 2.664, 2.206], [-3.077, 5.329, 2.206], [-1.538, 0.888, 2.831], [-3.077, 3.553, 2.831], [-6.153, -1.776, 2.831], [-1.538, 6.217, 2.831], [-3.077, -1.776, 2.831], [-4.615, 0.888, 2.831], [-6.153, 3.553, 2.831], [-1.54, 0.894, 4.727], [-3.079, 3.563, 4.716], [-6.159, -1.774, 4.725], [-1.536, 6.226, 4.726], [-3.076, -1.768, 4.726], [-4.615, 0.898, 4.728], [-6.155, 3.562, 4.728], [-6.159, -3.549, 5.353], [-1.544, 4.449, 5.341], [-4.621, -0.883, 5.338], [-6.153, 1.789, 5.352], [-1.534, -0.882, 5.35], [-3.075, 1.794, 5.342], [-4.612, 4.448, 5.343], [-4.625, -0.882, 7.226], [-1.551, 4.459, 7.232], [-4.608, 4.449, 7.234], [-3.072, 1.808, 7.236], [-1.532, -0.877, 7.252], [-6.16, -3.548, 7.256], [-6.15, 1.797, 7.256], [-3.083, 0.028, 7.817], [-6.174, 0.013, 7.846], [-4.608, -2.673, 7.847], [-1.531, 2.699, 7.881], [-3.084, 5.338, 7.883], [-4.608, 2.688, 7.882], [-7.688, 2.673, 7.907], [-3.103, 0.044, 9.678], [-6.178, 0.009, 9.73], [-4.597, -2.69, 9.728], [-1.517, 2.724, 9.799], [-3.094, 5.349, 9.807], [-4.591, 2.696, 9.808], [-7.684, 2.671, 9.86], [-4.635, -0.909, 10.22], [-1.6, -0.855, 10.348], [-3.036, 1.803, 10.353], [-6.132, -3.504, 10.449], [-6.094, 1.752, 10.42], [-1.549, 4.509, 10.482], [-4.62, 4.462, 10.473], [-4.608, -0.919, 12.405], [-2.347, -0.644, 12.468], [-5.557, 1.129, 12.582], [-2.658, 1.55, 12.588], [-5.961, -3.744, 12.684], [-4.635, 4.363, 12.879], [-1.739, 4.776, 12.971], [-4.716, -2.404, 14.196], [-3.453, 6.004, 14.209], [-1.363, 2.463, 14.213], [-4.162, 1.992, 14.205], [-6.862, 1.208, 14.381], [-0.857, 0.059, 14.905], [-5.931, 3.297, 14.984], [-6.398, -0.97, 14.974], [-3.673, -0.414, 14.994], [-3.072, 3.844, 15.035], [-3.252, -2.72, 16.075], [-5.394, 1.019, 16.117], [-6.032, -3.249, 16.13], [-2.006, 5.801, 16.169], [-2.616, 1.57, 16.069], [-4.352, 2.991, 16.814], [-4.94, -1.278, 16.813], [-7.126, 2.465, 16.855], [-1.566, 3.527, 16.829], [-2.187, -0.741, 16.788], [-3.694, -0.315, 18.475], [-5.86, 3.419, 18.489], [-6.464, -0.846, 18.482], [-0.95, 0.228, 18.479], [-3.099, 3.944, 18.483], [-4.106, 1.782, 18.834], [-4.72, -2.482, 18.838], [-6.878, 1.248, 18.834], [-1.344, 2.322, 18.836], [-3.494, 6.045, 18.832], [-3.471, -1.518, 20.488], [-5.625, 2.208, 20.493], [-6.24, -2.056, 20.492], [-2.246, 7.004, 20.488], [-2.861, 2.746, 20.493], [-4.574, 4.184, 21.18], [-5.186, -0.082, 21.179], [-5.804, -4.346, 21.181], [-1.801, 4.715, 21.178], [-2.42, 0.454, 21.185], [-4.747, -2.365, 22.379], [-6.9, 1.364, 22.374], [-1.362, 2.428, 22.379], [-3.515, 6.162, 22.374], [-4.132, 1.896, 22.377], [-5.844, 3.336, 23.055], [-6.462, -0.929, 23.053], [-0.92, 0.136, 23.052], [-3.075, 3.866, 23.055], [-3.693, -0.394, 23.05], [-5.215, 0.033, 24.715], [-5.824, -4.231, 24.723], [-1.827, 4.836, 24.712], [-2.436, 0.552, 24.725], [-4.59, 4.298, 24.72], [-5.613, 2.14, 25.084], [-6.227, -2.129, 25.073], [-2.23, 6.934, 25.092], [-2.84, 2.657, 25.074], [-3.462, -1.603, 25.084]]}}, {"contact_face": "(001)", "contact_strains_percent": [6.7, -5.7], "area_angstrom2": 73.8, "formula": "C72Cr37P68Si81", "electron_barrier_eV": 0.49, "hole_barrier_eV": 2.42, "interface_energy_J_per_m2": 2.0, "rough_electron_barrier_at_the_opposite_face_eV": 1.45, "k_mesh": [4, 4, 1], "largest_force_eV_per_angstrom": 0.099, "relaxation_settled": true, "thickest_mixed_layer_angstrom": 0.0, "contact_atoms": 105, "contact_atoms_over_3.6_angstrom_from_the_semiconductors": 78, "structure_from_the_learned_potential": {"lattice_angstrom": [[-1.538, 7.993, 0.0], [-9.23, 0.0, 0.0], [1.265, 3.866, 40.606]], "species": ["Cr", "Cr", "Cr", "Cr", "Cr", "Cr", "P", "P", "P", "P", "P", "P", "P", "P", "P", "P", "P", "P", "Cr", "Cr", "Cr", "Cr", "Cr", "Cr", "Si", "Si", "Si", "Si", "Si", "Si", "Si", "Si", "Si", "C", "C", "C", "C", "C", "C", "C", "C", "C", "Si", "Si", "Si", "Si", "Si", "Si", "Si", "Si", "Si", "C", "C", "C", "C", "C", "C", "C", "C", "C", "Si", "Si", "Si", "Si", "Si", "Si", "Si", "Si", "Si", "C", "C", "C", "C", "C", "C", "C", "C", "C", "Si", "Si", "Si", "Si", "Si", "Si", "Si", "Si", "Si", "C", "C", "C", "C", "C", "C", "C", "C", "C", "Si", "Si", "Si", "Si", "Si", "Si", "Si", "Si", "Si", "C", "C", "C", "C", "C", "C", "C", "C", "C", "Si", "Si", "Si", "Si", "Si", "Si", "Si", "Si", "Si", "C", "C", "C", "C", "C", "C", "C", "C", "C", "Si", "Si", "Si", "Si", "Si", "Si", "Si", "Si", "Si", "C", "C", "C", "C", "C", "C", "C", "C", "C", "Si", "Si", "Si", "Si", "Si", "Si", "Si", "Si", "Si", "C", "C", "C", "C", "C", "C", "C", "C", "C", "Si", "Si", "Si", "Si", "Si", "Si", "Si", "Si", "Si", "P", "P", "P", "P", "P", "P", "P", "P", "Cr", "Cr", "Cr", "Cr", "Cr", "Cr", "Cr", "P", "P", "P", "P", "P", "P", "P", "P", "P", "P", "P", "P", "Cr", "Cr", "Cr", "Cr", "Cr", "Cr", "P", "P", "P", "P", "P", "P", "P", "P", "P", "P", "P", "P", "Cr", "Cr", "Cr", "Cr", "Cr", "Cr", "P", "P", "P", "P", "P", "P", "P", "P", "P", "P", "P", "P", "Cr", "Cr", "Cr", "Cr", "Cr", "Cr", "P", "P", "P", "P", "P", "P", "P", "P", "P", "P", "P", "P"], "cartesian_positions_angstrom": [[-4.265, 7.728, -13.963], [-1.69, 2.416, -13.961], [-5.274, 5.027, -13.949], [-6.308, 2.372, -13.945], [-9.917, 5.069, -13.937], [-8.89, 7.703, -13.889], [-2.969, 4.305, -13.298], [-1.95, 6.976, -13.255], [-3.929, 1.628, -13.237], [-8.567, 1.632, -13.224], [-6.495, 6.925, -13.225], [-7.507, 4.28, -13.216], [-9.93, 3.579, -12.152], [-6.25, 0.873, -12.128], [-4.274, 6.214, -12.057], [-5.282, 3.524, -12.029], [-1.707, 0.943, -11.99], [-8.997, 6.248, -11.932], [-2.09, 5.46, -11.512], [-2.918, 2.886, -11.509], [-3.81, 0.122, -11.492], [-7.448, 2.723, -11.465], [-6.466, 5.431, -11.451], [-8.756, 0.154, -11.434], [-4.166, 4.465, -9.979], [-2.917, 7.162, -9.95], [-9.036, 1.894, -9.754], [-7.878, 4.369, -9.724], [-1.21, 4.183, -9.715], [-6.548, 7.155, -9.694], [-3.708, 1.703, -9.683], [-8.955, 7.516, -9.626], [-6.156, 1.667, -9.601], [-4.559, 4.441, -8.001], [-3.063, 7.128, -7.983], [-3.136, 1.751, -7.88], [-9.214, 1.779, -7.864], [-1.52, 4.412, -7.863], [-6.185, 7.102, -7.85], [-7.683, 4.425, -7.85], [-9.227, 7.12, -7.816], [-6.186, 1.794, -7.721], [-3.052, 5.339, -7.31], [-6.124, 5.311, -7.304], [-4.621, 7.974, -7.281], [-1.563, 2.637, -7.268], [-0.01, 0.004, -7.25], [-9.221, 5.328, -7.231], [-4.626, 2.689, -7.218], [-7.71, 2.673, -7.17], [-6.154, 0.007, -7.138], [-7.69, 7.991, -5.286], [-7.709, 2.67, -5.303], [-9.23, 5.331, -5.344], [-4.613, 7.985, -5.374], [-4.611, 2.681, -5.333], [-6.139, 5.317, -5.382], [-0.01, 0.001, -5.354], [-1.55, 2.652, -5.366], [-3.074, 5.338, -5.39], [-9.238, 7.104, -4.706], [-9.245, 1.775, -4.711], [-1.542, 4.436, -4.733], [-6.143, 7.093, -4.718], [-6.154, 1.786, -4.7], [-7.688, 4.449, -4.715], [-3.08, 7.104, -4.726], [-3.078, 1.771, -4.723], [-4.606, 4.45, -4.722], [-9.23, 7.105, -2.831], [-9.23, 1.776, -2.831], [-1.538, 4.441, -2.831], [-6.153, 7.105, -2.831], [-6.153, 1.776, -2.831], [-7.692, 4.441, -2.831], [-3.077, 7.105, -2.831], [-3.077, 1.776, -2.831], [-4.615, 4.441, -2.831], [-1.538, 6.217, -2.204], [-1.538, 0.888, -2.204], [-3.077, 3.553, -2.204], [-7.692, 6.217, -2.204], [-7.692, 0.888, -2.204], [-9.23, 3.553, -2.204], [-4.615, 6.217, -2.204], [-4.615, 0.888, -2.204], [-6.153, 3.553, -2.204], [-1.538, 6.217, -0.317], [-1.538, 0.888, -0.317], [-3.077, 3.553, -0.317], [-7.692, 6.217, -0.317], [-7.692, 0.888, -0.317], [-9.23, 3.553, -0.317], [-4.615, 6.217, -0.317], [-4.615, 0.888, -0.317], [-6.153, 3.553, -0.317], [-7.692, 7.993, 0.314], [-7.692, 2.664, 0.314], [-9.23, 5.329, 0.314], [-4.615, 7.993, 0.314], [-4.615, 2.664, 0.314], [-6.153, 5.329, 0.314], [0.0, 0.0, 0.314], [-1.538, 2.664, 0.314], [-3.077, 5.329, 0.314], [-7.692, 7.993, 2.206], [-7.692, 2.664, 2.206], [-9.23, 5.329, 2.206], [-4.615, 7.993, 2.206], [-4.615, 2.664, 2.206], [-6.153, 5.329, 2.206], [0.0, 0.0, 2.206], [-1.538, 2.664, 2.206], [-3.077, 5.329, 2.206], [-1.538, 6.217, 2.831], [-1.538, 0.888, 2.831], [-3.077, 3.553, 2.831], [-7.692, 6.217, 2.831], [-7.692, 0.888, 2.831], [-9.23, 3.553, 2.831], [-4.615, 6.217, 2.831], [-4.615, 0.888, 2.831], [-6.153, 3.553, 2.831], [-1.54, 6.22, 4.718], [-1.538, 0.892, 4.724], [-3.082, 3.551, 4.724], [-7.69, 6.216, 4.729], [-7.691, 0.891, 4.724], [-9.225, 3.556, 4.724], [-4.614, 6.217, 4.73], [-4.618, 0.883, 4.732], [-6.149, 3.551, 4.725], [-9.232, 7.108, 5.335], [-9.229, 1.78, 5.342], [-1.541, 4.44, 5.329], [-6.151, 7.098, 5.354], [-6.154, 1.778, 5.346], [-7.681, 4.439, 5.345], [-3.075, 7.11, 5.341], [-3.081, 1.774, 5.344], [-4.617, 4.442, 5.351], [-1.542, 4.441, 7.21], [-9.234, 7.109, 7.23], [-3.072, 7.114, 7.24], [-3.085, 1.772, 7.244], [-9.232, 1.785, 7.244], [-7.672, 4.438, 7.252], [-6.156, 1.78, 7.256], [-4.617, 4.445, 7.263], [-6.15, 7.096, 7.272], [-9.23, 5.317, 7.815], [-7.698, 7.992, 7.844], [-1.549, 2.675, 7.846], [-3.065, 5.335, 7.849], [-9.231, 0.012, 7.855], [-4.613, 2.669, 7.868], [-4.606, 7.992, 7.868], [-7.7, 2.666, 7.871], [-6.146, 5.324, 7.909], [-9.222, 5.306, 9.674], [-1.566, 2.681, 9.73], [-3.057, 5.344, 9.729], [-7.709, 7.994, 9.756], [-4.618, 2.674, 9.796], [-9.222, 0.022, 9.791], [-4.596, 7.985, 9.797], [-7.713, 2.662, 9.815], [-6.142, 5.324, 9.915], [-9.227, 7.057, 10.293], [-6.166, 1.774, 10.355], [-3.065, 1.78, 10.376], [-6.168, 7.146, 10.382], [-3.041, 7.086, 10.387], [-9.289, 1.808, 10.398], [-7.738, 4.436, 10.402], [-4.533, 4.451, 10.434], [-1.527, 4.456, 10.436], [-9.503, 6.507, 12.464], [-6.138, 7.828, 12.559], [-5.905, 1.677, 12.58], [-0.687, 2.189, 12.585], [-3.713, 4.308, 12.593], [-8.243, 4.339, 12.641], [-2.508, 6.92, 12.637], [-3.137, 1.494, 12.697], [-1.387, 4.612, 12.825], [-4.632, 2.961, 14.248], [-1.253, 0.545, 14.338], [-8.416, 5.831, 14.353], [-3.682, 5.753, 14.372], [-9.247, 3.142, 14.469], [-5.75, 0.453, 14.489], [-5.887, 4.99, 14.804], [-9.522, 7.768, 14.95], [-6.951, 2.371, 14.988], [-4.916, 7.643, 15.024], [-1.344, 5.007, 15.059], [-2.357, 2.406, 15.114], [-2.649, 6.968, 16.134], [-7.302, 6.89, 16.161], [-3.693, 4.278, 16.143], [-9.324, 1.615, 16.174], [-8.279, 4.327, 16.183], [-4.692, 1.581, 16.174], [-9.553, 6.201, 16.851], [-4.902, 6.154, 16.829], [-1.344, 3.54, 16.875], [-6.982, 0.859, 16.87], [-5.908, 3.522, 16.81], [-2.33, 0.854, 16.865], [-5.123, 7.761, 18.49], [-9.748, 7.78, 18.508], [-6.152, 5.102, 18.483], [-2.559, 2.447, 18.513], [-1.546, 5.128, 18.507], [-7.17, 2.461, 18.484], [-8.279, 5.767, 18.856], [-3.662, 5.762, 18.854], [-9.292, 3.114, 18.858], [-5.706, 0.432, 18.853], [-4.676, 3.094, 18.855], [-1.094, 0.436, 18.87], [-3.87, 7.348, 20.51], [-8.477, 7.354, 20.512], [-4.894, 4.685, 20.506], [-1.297, 2.026, 20.514], [-9.504, 4.694, 20.514], [-5.913, 2.026, 20.506], [-1.496, 6.59, 21.189], [-6.115, 6.582, 21.187], [-2.522, 3.922, 21.186], [-8.157, 1.264, 21.184], [-7.136, 3.923, 21.188], [-3.549, 1.253, 21.186], [-3.854, 5.845, 22.335], [-8.464, 5.853, 22.337], [-4.874, 3.184, 22.334], [-1.288, 0.52, 22.334], [-9.491, 3.187, 22.336], [-5.897, 0.525, 22.334], [-1.482, 5.086, 23.004], [-6.099, 5.079, 23.016], [-2.511, 2.417, 23.004], [-9.684, 7.758, 23.006], [-7.118, 2.424, 23.014], [-5.073, 7.743, 23.008], [-6.307, 6.673, 24.666], [-1.69, 6.679, 24.648], [-7.336, 4.012, 24.671], [-3.739, 1.336, 24.666], [-2.718, 4.006, 24.659], [-8.364, 1.358, 24.658], [-9.452, 4.675, 25.021], [-4.844, 4.644, 25.033], [-1.26, 2.0, 25.021], [-8.421, 7.35, 25.017], [-5.859, 2.0, 25.042], [-3.811, 7.312, 25.018]]}, "structure_relaxed_in_r2scan": {"lattice_angstrom": [[-1.538, 7.993, 0.0], [-9.23, 0.0, 0.0], [1.329, 3.899, 40.568]], "species": ["Cr", "Cr", "Cr", "Cr", "Cr", "Cr", "P", "P", "P", "P", "P", "P", "P", "P", "P", "P", "P", "P", "Cr", "Cr", "Cr", "Cr", "Cr", "Cr", "Si", "Si", "Si", "Si", "Si", "Si", "Si", "Si", "Si", "C", "C", "C", "C", "C", "C", "C", "C", "C", "Si", "Si", "Si", "Si", "Si", "Si", "Si", "Si", "Si", "C", "C", "C", "C", "C", "C", "C", "C", "C", "Si", "Si", "Si", "Si", "Si", "Si", "Si", "Si", "Si", "C", "C", "C", "C", "C", "C", "C", "C", "C", "Si", "Si", "Si", "Si", "Si", "Si", "Si", "Si", "Si", "C", "C", "C", "C", "C", "C", "C", "C", "C", "Si", "Si", "Si", "Si", "Si", "Si", "Si", "Si", "Si", "C", "C", "C", "C", "C", "C", "C", "C", "C", "Si", "Si", "Si", "Si", "Si", "Si", "Si", "Si", "Si", "C", "C", "C", "C", "C", "C", "C", "C", "C", "Si", "Si", "Si", "Si", "Si", "Si", "Si", "Si", "Si", "C", "C", "C", "C", "C", "C", "C", "C", "C", "Si", "Si", "Si", "Si", "Si", "Si", "Si", "Si", "Si", "C", "C", "C", "C", "C", "C", "C", "C", "C", "Si", "Si", "Si", "Si", "Si", "Si", "Si", "Si", "Si", "P", "P", "P", "P", "P", "P", "P", "P", "Cr", "Cr", "Cr", "Cr", "Cr", "Cr", "Cr", "P", "P", "P", "P", "P", "P", "P", "P", "P", "P", "P", "P", "Cr", "Cr", "Cr", "Cr", "Cr", "Cr", "P", "P", "P", "P", "P", "P", "P", "P", "P", "P", "P", "P", "Cr", "Cr", "Cr", "Cr", "Cr", "Cr", "P", "P", "P", "P", "P", "P", "P", "P", "P", "P", "P", "P", "Cr", "Cr", "Cr", "Cr", "Cr", "Cr", "P", "P", "P", "P", "P", "P", "P", "P", "P", "P", "P", "P"], "cartesian_positions_angstrom": [[-4.241, 7.694, -13.954], [-1.723, 2.382, -13.96], [-5.272, 5.013, -13.915], [-6.3, 2.354, -13.939], [-9.927, 5.045, -13.96], [-8.921, 7.688, -13.896], [-2.979, 4.271, -13.243], [-1.936, 6.948, -13.244], [-3.931, 1.599, -13.203], [-8.556, 1.618, -13.153], [-6.492, 6.91, -13.157], [-7.493, 4.27, -13.181], [-9.909, 3.569, -12.162], [-6.271, 0.844, -12.111], [-4.241, 6.181, -12.004], [-5.264, 3.51, -12.026], [-1.644, 0.888, -12.029], [-8.992, 6.211, -11.968], [-2.06, 5.435, -11.464], [-2.794, 2.838, -11.444], [-3.732, 0.097, -11.452], [-7.399, 2.7, -11.392], [-6.431, 5.425, -11.368], [-8.695, 0.117, -11.372], [-4.16, 4.469, -10.007], [-2.889, 7.186, -9.976], [-9.174, 1.962, -9.81], [-7.904, 4.328, -9.721], [-1.215, 4.185, -9.683], [-6.464, 7.16, -9.673], [-3.69, 1.704, -9.659], [-8.875, 7.499, -9.633], [-6.064, 1.755, -9.587], [-4.555, 4.438, -7.998], [-3.055, 7.126, -7.991], [-3.123, 1.754, -7.855], [-9.228, 1.784, -7.889], [-1.522, 4.416, -7.84], [-6.173, 7.102, -7.826], [-7.688, 4.417, -7.845], [-9.204, 7.109, -7.832], [-6.186, 1.791, -7.716], [-3.055, 5.342, -7.314], [-6.123, 5.305, -7.313], [-4.606, 7.974, -7.283], [-1.556, 2.64, -7.252], [0.001, 0.007, -7.285], [-9.218, 5.322, -7.228], [-4.617, 2.687, -7.218], [-7.721, 2.664, -7.186], [-6.148, 0.007, -7.145], [-7.684, 7.99, -5.289], [-7.707, 2.669, -5.308], [-9.226, 5.334, -5.336], [-4.604, 7.982, -5.368], [-4.614, 2.678, -5.326], [-6.139, 5.316, -5.381], [-0.002, 0.003, -5.366], [-1.548, 2.65, -5.349], [-3.078, 5.337, -5.381], [-9.235, 7.107, -4.715], [-9.239, 1.773, -4.718], [-1.542, 4.439, -4.738], [-6.138, 7.092, -4.726], [-6.156, 1.784, -4.708], [-7.685, 4.446, -4.721], [-3.071, 7.103, -4.734], [-3.079, 1.768, -4.726], [-4.609, 4.448, -4.727], [-9.23, 7.105, -2.831], [-9.23, 1.776, -2.831], [-1.538, 4.441, -2.831], [-6.153, 7.105, -2.831], [-6.153, 1.776, -2.831], [-7.692, 4.441, -2.831], [-3.077, 7.105, -2.831], [-3.077, 1.776, -2.831], [-4.615, 4.441, -2.831], [-1.538, 6.217, -2.204], [-1.538, 0.888, -2.204], [-3.077, 3.553, -2.204], [-7.692, 6.217, -2.204], [-7.692, 0.888, -2.204], [-9.23, 3.553, -2.204], [-4.615, 6.217, -2.204], [-4.615, 0.888, -2.204], [-6.153, 3.553, -2.204], [-1.538, 6.217, -0.317], [-1.538, 0.888, -0.317], [-3.077, 3.553, -0.317], [-7.692, 6.217, -0.317], [-7.692, 0.888, -0.317], [-9.23, 3.553, -0.317], [-4.615, 6.217, -0.317], [-4.615, 0.888, -0.317], [-6.153, 3.553, -0.317], [-7.692, 7.993, 0.314], [-7.692, 2.664, 0.314], [-9.23, 5.329, 0.314], [-4.615, 7.993, 0.314], [-4.615, 2.664, 0.314], [-6.153, 5.329, 0.314], [0.0, 0.0, 0.314], [-1.538, 2.664, 0.314], [-3.077, 5.329, 0.314], [-7.692, 7.993, 2.206], [-7.692, 2.664, 2.206], [-9.23, 5.329, 2.206], [-4.615, 7.993, 2.206], [-4.615, 2.664, 2.206], [-6.153, 5.329, 2.206], [0.0, 0.0, 2.206], [-1.538, 2.664, 2.206], [-3.077, 5.329, 2.206], [-1.538, 6.217, 2.831], [-1.538, 0.888, 2.831], [-3.077, 3.553, 2.831], [-7.692, 6.217, 2.831], [-7.692, 0.888, 2.831], [-9.23, 3.553, 2.831], [-4.615, 6.217, 2.831], [-4.615, 0.888, 2.831], [-6.153, 3.553, 2.831], [-1.542, 6.221, 4.717], [-1.54, 0.891, 4.722], [-3.082, 3.552, 4.724], [-7.69, 6.216, 4.727], [-7.693, 0.89, 4.722], [-9.226, 3.555, 4.72], [-4.617, 6.212, 4.728], [-4.619, 0.883, 4.73], [-6.153, 3.55, 4.722], [-9.234, 7.107, 5.34], [-9.231, 1.78, 5.344], [-1.54, 4.441, 5.333], [-6.153, 7.099, 5.358], [-6.156, 1.777, 5.352], [-7.684, 4.438, 5.349], [-3.08, 7.11, 5.343], [-3.082, 1.774, 5.348], [-4.621, 4.438, 5.358], [-1.543, 4.441, 7.206], [-9.237, 7.109, 7.226], [-3.079, 7.116, 7.232], [-3.082, 1.769, 7.241], [-9.234, 1.782, 7.236], [-7.676, 4.436, 7.245], [-6.16, 1.78, 7.255], [-4.622, 4.442, 7.261], [-6.156, 7.1, 7.269], [-9.23, 5.317, 7.826], [-7.704, 7.993, 7.865], [-1.55, 2.673, 7.857], [-3.067, 5.337, 7.85], [-9.236, 0.01, 7.86], [-4.611, 2.663, 7.879], [-4.612, 7.99, 7.884], [-7.704, 2.664, 7.881], [-6.154, 5.328, 7.918], [-9.222, 5.307, 9.674], [-1.563, 2.673, 9.73], [-3.049, 5.342, 9.71], [-7.716, 7.997, 9.768], [-4.612, 2.671, 9.791], [-9.23, 0.019, 9.774], [-4.606, 7.982, 9.806], [-7.706, 2.663, 9.808], [-6.148, 5.327, 9.909], [-9.243, 7.056, 10.3], [-6.157, 1.778, 10.394], [-3.064, 1.776, 10.408], [-6.176, 7.148, 10.416], [-3.045, 7.079, 10.382], [-9.28, 1.804, 10.404], [-7.743, 4.432, 10.413], [-4.534, 4.458, 10.414], [-1.523, 4.447, 10.45], [-9.55, 6.568, 12.473], [-6.22, 7.833, 12.6], [-5.899, 1.798, 12.632], [-0.682, 2.23, 12.606], [-3.731, 4.37, 12.539], [-8.287, 4.315, 12.655], [-2.538, 6.95, 12.636], [-3.14, 1.467, 12.731], [-1.404, 4.609, 12.815], [-4.497, 2.991, 14.157], [-1.316, 0.56, 14.282], [-8.478, 5.84, 14.34], [-3.663, 5.739, 14.372], [-9.275, 3.158, 14.513], [-5.825, 0.519, 14.492], [-5.918, 4.982, 14.832], [-9.581, 7.758, 15.002], [-7.124, 2.321, 15.136], [-4.9, 7.606, 15.01], [-1.348, 5.006, 15.091], [-2.393, 2.412, 15.105], [-2.674, 6.962, 16.169], [-7.337, 6.904, 16.133], [-3.67, 4.285, 16.147], [-9.319, 1.598, 16.206], [-8.295, 4.344, 16.225], [-4.613, 1.615, 16.078], [-9.566, 6.188, 16.891], [-4.906, 6.153, 16.848], [-1.356, 3.524, 16.922], [-7.055, 0.853, 16.932], [-5.907, 3.502, 16.794], [-2.335, 0.844, 16.884], [-5.135, 7.761, 18.492], [-9.767, 7.769, 18.541], [-6.148, 5.091, 18.479], [-2.552, 2.432, 18.531], [-1.553, 5.122, 18.531], [-7.17, 2.457, 18.503], [-8.286, 5.764, 18.844], [-3.669, 5.77, 18.835], [-9.287, 3.12, 18.848], [-5.715, 0.441, 18.83], [-4.684, 3.086, 18.836], [-1.111, 0.428, 18.856], [-3.878, 7.355, 20.496], [-8.457, 7.358, 20.491], [-4.891, 4.689, 20.475], [-1.283, 2.028, 20.494], [-9.499, 4.7, 20.503], [-5.905, 2.035, 20.487], [-1.494, 6.583, 21.201], [-6.112, 6.58, 21.184], [-2.516, 3.916, 21.189], [-8.15, 1.257, 21.188], [-7.13, 3.919, 21.195], [-3.549, 1.248, 21.197], [-3.814, 5.855, 22.332], [-8.424, 5.859, 22.318], [-4.834, 3.19, 22.319], [-1.248, 0.527, 22.32], [-9.454, 3.192, 22.33], [-5.856, 0.53, 22.328], [-1.46, 5.08, 23.02], [-6.048, 5.076, 23.02], [-2.469, 2.41, 23.017], [-9.646, 7.746, 23.012], [-7.078, 2.42, 23.024], [-5.036, 7.743, 23.027], [-6.253, 6.669, 24.68], [-1.64, 6.678, 24.664], [-7.278, 4.016, 24.675], [-3.676, 1.341, 24.681], [-2.663, 3.997, 24.682], [-8.309, 1.343, 24.668], [-9.404, 4.677, 24.994], [-4.796, 4.653, 25.013], [-1.2, 2.002, 25.004], [-8.373, 7.339, 24.994], [-5.802, 2.008, 25.018], [-3.759, 7.327, 25.004]]}}], "notes_on_the_results": {"notes": ["the search could add or remove atoms at the chemical potentials given, as if from a reservoir, and the interface energy includes what that gained; had the two crystals been their only source, with pure elements left over, the same cells would give 2.38 J/m², or less if those elements reacted in turn"]}, "run_times": ["structure search with the learned potential PET-MAD, 4 runs (169 to 258 atoms): 797 to 1,115 s each on 16 vCPUs (AMD EPYC, Intel Xeon).", "r²SCAN relaxation in our DFT code, 2 runs (206 to 258 atoms): 235 to 1,005 s each on 16 vCPUs (Intel Xeon).", "r²SCAN single point in our DFT code (206 atoms): 1,207 s on 16 vCPUs (Intel Xeon).", "r²SCAN single point in our DFT code (258 atoms): 409 s on 16 vCPUs (Intel Xeon)."]}